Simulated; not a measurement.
{"formula": "Pd2Pt4Ag", "space_group": "C2/m", "property": "plasma frequency and Fermi velocity", "method": {"name": "r²SCAN", "program": "The DFT code and BoltzTraP2 26.3.1", "known_error": "In our tests on 28 metals, its plasma frequencies missed the measured ones by 13% in the median and were mostly too high, most of all in the magnets Fe and FeSn, at 1.7 and 2.6 times the measured."}, "notes": ["BoltzTraP2 interpolated the bands from 11908 irreducible k-points. The sums over the Fermi surface are at 300 K, without spin–orbit coupling. The plasma frequency is Drude's, unscreened. All electrons are taken to have one mean free path λ, which isn't calculated. Correlations that make electrons heavier are left out."], "values": {"plasma_frequency_eV": 3.94, "rms_fermi_velocity_1e5_m_per_s": 2.57, "resistivity_times_mean_free_path_1e-16_ohm_m2": 10.3, "lowest_plasma_frequency_eV": 3.47, "highest_plasma_frequency_eV": 4.17, "resistivity_times_mean_free_path_along_best_axis_1e-16_ohm_m2": 8.87, "resistivity_times_mean_free_path_along_worst_axis_1e-16_ohm_m2": 13.8}, "structure": {"cell": {"a": 8.738, "b": 3.962, "c": 6.299, "beta": 99.06}, "sites": [["Pd", "4i", 0.2867, 0, 0.8585], ["Pt", "4i", 0.1443, 0, 0.4306], ["Pt", "4i", 0.4286, 0, 0.2908], ["Ag", "2a", 0, 0, 0]], "relaxed_in": "r²SCAN", "starting_structure": "a calculated one from the Alexandria database"}, "ground_state": {"method": "r²SCAN", "program": "dft", "energy_above_hull_meV_per_atom": 40, "magnetic_order": "none"}, "notes_on_the_results": {"notes": ["The plasma frequency is 4.17 eV at 23° from [10−1], 4.15 along b and 3.47 at 4° from [101], with a root mean square of 3.94. On their own k-mesh, these sums have 1.39 states per eV and atom at the Fermi level.", "The resistivity times λ is 8.87 × 10⁻¹⁶ Ω m² along b, 9.36 at 15° from [10−1] and 13.8 at 3° from [101], with a harmonic mean of 10.3."]}, "run_times": {"this_property": ["r²SCAN single point with band energies, 22 runs (7 atoms, 480 k-points): from 9 s (bands at 216 k-points) to 23 s (bands at 1,191 k-points) on 16 vCPUs, summing to 5.4 min.", "BoltzTraP2, band interpolation and Boltzmann transport, 3 runs (7 atoms): from 9 s (7 bands, 216 irreducible k-points) to 18 s (8 bands, 1,403 irreducible k-points) on 4 vCPUs (AMD EPYC), summing to 36 s.", "BoltzTraP2, band interpolation and Boltzmann transport, 2 runs (7 atoms, 8 bands): 66 s (4,095 irreducible k-points) and 5.4 min (11,908 irreducible k-points) on 32 vCPUs (AMD EPYC).", "Together these used 4.9 vCPU-hours."]}}